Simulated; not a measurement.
{"formula": "Ag2GeAsSe4", "space_group": "P1", "property": "Bader charges", "method": {"name": "r²SCAN, with Bader's analysis of the density", "program": "our DFT code", "known_error": "In our tests on over 100 crystals, our DFT code's and VASP's mean charges of an element differed by 0.01 e in the median, and by about 0.3 e at most, in perchlorates, where our DFT code's match a calculation with all the electrons."}, "notes": ["Sites are numbered by element in the order of the structure's list, and are given only where an element's atoms differ by 0.05 e or more.", "A Bader charge is not an oxidation state: in a salt it's usually smaller, and in an alloy it also counts how the atoms share the space.", "Our own script averages the atoms' charges, and gives any maximum of the density on a bond between two like atoms of a non-metal or metalloid to those atoms.", "Electrons between the atoms, as in an electride, count as an atom's unless the density has a maximum there."], "values": {"mean_charges_e": {"Ag": 0.39, "Ge": 0.71, "As": 0.57, "Se": -0.51}, "charges_of_unlike_sites_e": {"Se1": -0.49, "Se2": -0.49, "Se3": -0.48, "Se4": -0.58}, "mean_basin_volumes_Å3": {"Ag": 19.8, "Ge": 18.7, "As": 19.5, "Se": 25.8}}, "structure": {"cell": {"a": 4.15, "b": 6.698, "c": 6.847, "alpha": 82.23, "beta": 87.66, "gamma": 73.8}, "sites": [["Ag", "1a", 0, 0, 0], ["Ag", "1a", 0.2327, 0.5268, 0.7434], ["Ge", "1a", 0.4754, 0.0393, 0.4986], ["As", "1a", 0.6915, 0.5277, 0.2387], ["Se", "1a", 0.196, 0.7696, 0.3748], ["Se", "1a", 0.4472, 0.2537, 0.1588], ["Se", "1a", 0.6033, 0.725, 0.9078], ["Se", "1a", 0.9566, 0.2446, 0.6519]], "relaxed_in": "r²SCAN", "starting_structure": "a calculated one from the Alexandria database"}, "ground_state": {"method": "r²SCAN", "program": "our DFT code", "energy_above_hull_meV_per_atom": 82, "magnetic_order": "none"}, "run_times": {"this_property": ["Our DFT code, r²SCAN single point with Bader charges (8 atoms, 540 k-points): 58 s on 16 vCPUs (Intel Xeon)."]}}